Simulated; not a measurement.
{"formula": "BaIn2UBr8", "space_group": "P2/m", "property": "magnetic ground state among collinear orders", "method": {"name": "r²SCAN+U (U = 1 eV on uranium)", "program": "dft", "known_error": "On oxides and halides of Ce and uranium we have tested it on only two measured magnets, which are too few to give its error."}, "notes": ["The moments are spins alone, and a site's is that within a sphere whose radius is about 0.4 of its atom's shortest bond.", "A label such as Br2 counts that element's sites, in the structure's order.", "The values with spin–orbit coupling rest on a further run, with no atom moved and the spins started along c. All the others leave it out. A small change in an actinide's spin doesn't show that the coupling matters little.", "The moments on uranium are the spins alone, without the orbital moment, which opposes the spin and is usually as large or larger. The real moments on uranium, and their order, may be quite different, or they may vanish.", "In our tests on UO₂, CeO₂ and CeF₃, the gap in r²SCAN+U was about 1 to 3 eV too narrow (against the measured gaps in Chen and Kaltsoyannis, J. Phys. Chem. C 126, 11426, 2022; Lukens et al., Chemical Science, 2023; and Itoh et al., Journal of Luminescence, 2009)."], "caution": "Some of these results are doubtful; see the notes after them.", "structure": {"cell": {"a": 7.703, "b": 9.347, "c": 6.856, "beta": 94.26}, "sites": [["Ba", "1a", 0, 0, 0], ["In", "2l", 0.5, 0.2452, 0.5], ["U", "1b", 0, 0.5, 0], ["Br", "2m", 0.2498, 0, 0.3948], ["Br", "2n", 0.1907, 0.5, 0.3503], ["Br", "4o", 0.2245, 0.2809, 0.8784]], "relaxed_in": "r²SCAN+U (U = 1 eV on uranium)", "starting_structure": "a calculated one from the Alexandria database"}, "values": {"magnetic_order": "ferromagnetic", "kind_of_order_is_decided_in_this_method": false, "net_moment_μB_per_formula_unit": 2.0, "magnetisation_T": 0.047, "site_moments_μB": {"U": 1.97, "Br2": -0.05}, "with_spin_orbit": {"sizes_of_spin_moments_μB": {"U": 1.86}, "net_spin_moment_μB_per_formula_unit": 1.91}, "without_it_on_the_same_k_points": {"sizes_of_spin_moments_μB": {"U": 1.97}, "net_spin_moment_μB_per_formula_unit": 2.0}, "list_of_orders": [{"order": "spins opposed in all of the U–U pairs at 6.86 Å, all at 7.70 Å and all at 9.35 Å", "energy_meV_per_magnetic_atom": -0.2}, {"order": "spins opposed in none of the U–U pairs at 6.86 Å, all at 7.70 Å and all at 9.35 Å", "energy_meV_per_magnetic_atom": -0.2}, {"order": "spins opposed in none of the U–U pairs at 6.86 Å, all at 7.70 Å and none at 9.35 Å", "energy_meV_per_magnetic_atom": -0.2}, {"order": "spins opposed in all of the U–U pairs at 6.86 Å, none at 7.70 Å and none at 9.35 Å", "energy_meV_per_magnetic_atom": -0.1}, {"order": "parallel spins", "energy_meV_per_magnetic_atom": 0}]}, "ground_state": {"method": "r²SCAN+U", "program": "dft", "energy_above_hull_meV_per_atom": 93}, "notes_on_the_results": {"notes": ["By their coarse meshes of k-points, the list's energies can be several meV off.", "The lowest orders that were compared lie within 1 meV per magnetic atom of each other, so in this method the crystal would order only below about 10 K, if at all, unless other pairs of spins couple more strongly.", "The magnetic order is undecided, since the lowest states are too close to rank with confidence. One of them has opposed spins and no net moment, and the values are for another.", "No state is clearly lower than this one, of those found from 13 collinear starts. The list's distances and energies, per U, are from rougher runs with fewer k-points, on the structure relaxed from parallel spins. With the full k-points, and relaxed only where that promised a gain, the best other state lies 0.1 meV per U lower. That is so slight that parallel spins are shown by convention. The list leaves out further states, from −0.1 up.", "The electrons with a U may settle in several states, and this is the lowest that a search found in this cell."]}}